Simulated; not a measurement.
{"fragment": "Al(CH3)Cl", "formula": "AlCH3Cl", "face": "Mo(321)", "about": "Part of a network of reactions for the thermal atomic layer deposition of Mo on itself. The slab was cut from the crystal at rev-vdW-DF2's lattice (a = 3.149 Å), and is 8.2 Å thick, with its lowest 45% of atoms held. It has narrow (110) terraces, between close-packed steps. In rev-vdW-DF2's tests of this slab with Cl, CO and an adatom, a finer k-mesh than the energies' moved an energy of adsorption by up to 0.02 eV (0.9%), a wider cell (where the site was the same) by 0.010 eV (0.5%), and more held layers by 0.007 eV (0.4%), where the percentages are of those energies' mean size.", "method": "Plane-wave PAW DFT. rev-vdW-DF2 made the structures and vibrations, from starts that learned potentials proposed, and r²SCAN+rVV10, optB88-vdW and RPBE are single points on those structures. optB88-vdW is close kin to rev-vdW-DF2, so their agreement shows little, and RPBE has no dispersion, so it binds large fragments too weakly. A star marks what is adsorbed. Each fragment is alone in its cell on a clean face, where a film that grows is crowded and rough. Energies are electronic, with no zero-point energy unless they say so. The slab is Mo66, with its lowest 30 atoms held, in a cell of 1.11 nm² by 25 Å, with a dipole correction. Its k-mesh is 2×2 shifted for structures and 3×3 for energies, which are extrapolated from a Gaussian smearing of 0.2 eV. Each energy had a search for lower electronic states. rev-vdW-DF2's also tested for a magnet, and the other methods have spin only where it found one. Free molecules and solids were relaxed in rev-vdW-DF2 too, in cells and meshes of their own, and each method has one cutoff for them and the slab. Atoms count as bonded within 1.22 times the sum of their covalent radii plus 0.1 Å, and hollows of different stacking aren't told apart. Wavenumbers are with the slab held still, so by the reduced mass the stretch of a bond to one of its atoms is too low, by up to about half where that atom is much the lighter.", "search": "The learned potential PET-MAD relaxed 112 starts, which were made by docking it at random sites. It then tried 64 changes to the lowest. Another learned potential relaxed 144 more starts. DFT relaxed 5 of the proposed structures. Its state came from none of those searches' starts, but from a second search or a saddle's descent.", "known_errors": ["Against 9 binding energies of H, O and small molecules on Ru, Rh and Ir, derived from measurements, the mean absolute error was 0.33 eV (29% of the mean size) in rev-vdW-DF2, 0.49 (43%) in r²SCAN+rVV10, 0.33 (29%) in optB88-vdW and 0.29 (25%) in RPBE. In rev-vdW-DF2, all of them were too strong. RPBE's error is mostly that of NH₃ and two alkanes, which it binds too weakly or not at all. In rev-vdW-DF2, 7 differences between them of over 0.2 eV (0.61 on average) were 25% off, and 100% had the right sign. So rev-vdW-DF2 missed our pass mark (0.2 eV and 25%, with differences under 50% off and 85% right in sign). Trends between faces are barely tested. No measured case had a halogen, a precursor or a large ligand, or was on Mo or a compound.", "In all 26 whole reactions that were checked against tabulated enthalpies (of metal halides, carbonyls and RuO₄), all four methods put the way from the gaseous precursor to the film too far uphill, by a mean 1.6 to 1.9 eV a molecule (47% to 57% of the mean size). Their spread doesn't show this error, and how it's shared among the steps is unknown.", "A random 75 early fragments were searched again, about three times as hard and from another seed. In rev-vdW-DF2 that found a state over 0.1 eV lower (3% of a mean formation energy) in 6 of them, by at most 0.8 eV. The larger ones among them had had about 50 to 65 starts on PET-MAD, where later ones have 112."], "first_starts_that_became_something_else_on_PET-MAD": {"Al(CH3)* + Cl*": 60, "Al* + CH3* + Cl*": 5, "AlCl* + CH3*": 4}, "formation_energy_eV": {"reaction": "Al(solid) + CH4(g) + HCl(g) → Al(CH3)Cl* + H2(g)", "rev-vdW-DF2": -2.79, "r²SCAN+rVV10": -3.06, "optB88-vdW": -2.87, "RPBE": -1.85, "range": "1.21 eV, 46% of their mean size (0.27 eV without RPBE)", "signs": "agree"}, "in_rev-vdW-DF2": {"bonded": "Al to 6 Mo; C to 1 Mo; Cl to 1 Mo", "bonds_to_the_slab_Å": {"Al1–Mo(s)": [2.6, 2.65, 2.73, 2.92, 3.17, 3.26], "C2–Mo(s)": [2.54], "Cl6–Mo(s)": [2.66]}, "own_bonds_Å": {"Al1–C2": 2.06, "C2–H3": 1.1, "C2–H4": 1.1, "C2–H5": 1.12, "Al1–Cl6": 2.34}, "bader_charge_e": -0.06, "bader_charges_e": {"Al1": 1.4, "C2": -0.72, "H3": 0.02, "H4": 0.03, "H5": -0.02, "Cl6": -0.77}, "work_function_eV": {"clean": 4.45, "with_it": 4.24}, "d_band_centre_of_the_bonded_atoms_when_clean_eV": -0.2, "largest_move_of_a_slab_atom_Å": 0.13, "wavenumbers_cm-1": "51 67 102 140 168 198 217 239 342 514 580 624 1208 1321 1402 2783 2927 2996", "structure_Å": "Al1 0.00 0.00 0.89; C2 -0.53 -1.31 2.38; H3 -1.11 -0.64 3.04; H4 0.39 -1.61 2.90; H5 -1.17 -2.22 2.32; Cl6 1.68 1.25 1.92; Mo(s) -0.99 0.39 -1.48; Mo(s) 1.03 -1.50 -1.40; Mo(s) 2.03 0.91 -0.70; Mo(s) -0.05 2.82 -0.75; Mo(s) -3.01 -0.39 -0.02; Mo(s) -0.95 -2.34 0.09"}, "doubts": ["Some of these results are doubtful; see the notes after them."], "notes_on_the_results": {"doubts": ["In DFT 4 of its 5 starts didn't stay whole, and the lowest of those became Al(CH3)* + Cl*, so this minimum may be a high and short-lived one, whose energy is no guide to how strongly the face binds it."]}, "run_times": ["a search for a fragment's poses with the learned potential PET-MAD (72 atoms): 641 s on 16 vCPUs (Intel Xeon).", "relaxations with a learned potential, and not DFT (72 atoms): 38 s on one shared H100.", "rev-vdW-DF2 relaxation of a slab, 6 runs (66 to 72 atoms): 29 to 661 s each on 16 vCPUs (AMD EPYC, Intel Xeon).", "rev-vdW-DF2 single point on a slab, with a search for lower electronic states, 3 runs (66 to 72 atoms): 16 to 355 s each on 16 vCPUs (AMD EPYC).", "r²SCAN+rVV10 single point on a slab, with a search for lower electronic states, 2 runs (66 to 72 atoms): 117 to 494 s each on 16 vCPUs (AMD EPYC, Intel Xeon).", "optB88-vdW single point on a slab, with a search for lower electronic states, 2 runs (66 to 72 atoms): 36 to 83 s each on 16 vCPUs (AMD EPYC, Intel Xeon).", "RPBE single point on a slab, with a search for lower electronic states, 2 runs (66 to 72 atoms): 34 to 214 s each on 16 vCPUs (AMD EPYC, Intel Xeon).", "rev-vdW-DF2 force constants of an adsorbate by finite differences in the DFT code (72 atoms): 1,036 s on 16 vCPUs (Intel Xeon)."]}